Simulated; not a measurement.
{"formula": "FeCrO2Cl2", "space_group": "Pmm2", "property": "electric field gradients and quadrupole couplings", "method": {"name": "r²SCAN+U+rVV10 (U = 2.5 eV on Fe and 1 eV on Cr)", "program": "dft", "known_error": "In our tests on 74 crystals, none a known magnet or with a U, 83 quadrupole couplings lay typically 10% from the measured ones, but small ones can be far off, and in four salts with nearly degenerate d orbitals Fe's Mössbauer splittings were mostly 1.6 to 3 times too large."}, "notes": ["The gradients are for atoms at rest. Vzz is the tensor's principal value of largest size. A coupling is the size of eQVzz/h, for the isotope's tabulated quadrupole moment Q (Stone, IAEA, INDC(NDS)-0833, 2021). A site's number counts its element's sites in the structure's order.", "The remaining notes are on the crystal's structure and ground state.", "In our tests on oxides, the gap in r²SCAN with a U missed measured ones by 0.5 eV on average, and was about as often too wide as too narrow.", "r²SCAN+U+rVV10 can choose the wrong magnetic order, or give one to a crystal that really has none."], "structure": {"cell": {"a": 3.242, "b": 3.84, "c": 7.769}, "sites": [["Fe", "1a", 0, 0, 0], ["Cr", "1d", 0.5, 0.5, 0.2223], ["O", "1b", 0, 0.5, 0.063], ["O", "1c", 0.5, 0, 0.165], ["Cl", "1b", 0, 0.5, 0.4379], ["Cl", "1c", 0.5, 0, 0.7775]], "relaxed_in": "r²SCAN+U+rVV10 (U = 2.5 eV on Fe and 1 eV on Cr)", "starting_structure": "a calculated one from the Open Quantum Materials Database"}, "values": {"sites": {"Fe": {"Vzz_1e21_V_per_m2": -3.05, "asymmetry": 0.53}, "Cr": {"Vzz_1e21_V_per_m2": -3.38, "asymmetry": 0.16, "isotope": "53Cr", "quadrupole_coupling_size_MHz": 12.3, "highest_NQR_line_MHz": 6.16}, "O1": {"Vzz_1e21_V_per_m2": -2.68, "asymmetry": 0.3, "isotope": "17O", "quadrupole_coupling_size_MHz": 1.66, "highest_NQR_line_MHz": 0.489}, "O2": {"Vzz_1e21_V_per_m2": 1.94, "asymmetry": 0.4, "isotope": "17O", "quadrupole_coupling_size_MHz": 1.2, "highest_NQR_line_MHz": 0.35}, "Cl1": {"Vzz_1e21_V_per_m2": -10.9, "asymmetry": 0.12, "Vzz_axis": "along b", "isotope": "35Cl", "quadrupole_coupling_size_MHz": 21.6, "highest_NQR_line_MHz": 10.8}, "Cl2": {"Vzz_1e21_V_per_m2": -7.89, "asymmetry": 0.11, "Vzz_axis": "along b", "isotope": "35Cl", "quadrupole_coupling_size_MHz": 15.6, "highest_NQR_line_MHz": 7.81}}}, "ground_state": {"method": "r²SCAN+U+rVV10", "program": "dft", "energy_above_hull_meV_per_atom": 28, "magnetic_order": "ferrimagnetic"}, "notes_on_the_results": {"notes": ["By Löwdin's projections, Cl1's p orbital along the axis of Vzz holds 1.93 electrons, and the two across it 1.74 each on average; Cl2's p orbital along the axis of Vzz holds 1.93 electrons, and the two across it 1.80 each on average. These counts move charge from anions to cations, so they compare only between sites with like neighbours, and to about 0.03 electron. In our tests an imbalance of under 0.2 electron followed the gradient poorly.", "The gradients are those of the magnetic state, whose order, uneven filling of the orbitals or slight distortion can give a site a gradient or an asymmetry that the structure's symmetry forbids. Where it makes a site's atoms differ, the largest is given. Vzz runs from −3.05 to −1.93 at Fe. An NQR line leaves out the hyperfine field of that order, which would split it."]}, "run_times": {"this_property": ["r²SCAN+U+rVV10 single point with electric field gradients (24 atoms, 96 k-points, spin-polarised): 55 s on 16 vCPUs (Intel Xeon).", "r²SCAN+U+rVV10 single point (24 atoms, 96 k-points, spin-polarised): 96 s on 16 vCPUs (Intel Xeon).", "Together these used 40 vCPU-minutes."]}}